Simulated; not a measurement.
{"formula": "CrNiP", "space_group": "Pnma", "property": "dilute substitutional solute", "of": {"solute": "Mn"}, "method": {"name": "r²SCAN supercell, relaxed in a fixed cell and corrected for its strain", "program": "dft", "known_error": "In pure non-magnetic metals, plain r²SCAN missed 22 measured heats of solution by 0.13 eV on average and up to 0.5, 32 changes of volume by 0.6 Å³ and up to 3.8, with transition metals' the worst, and 18 bindings with a vacancy by 0.07 eV and up to 0.2, and all three heats at saturation were 0.3 to 0.7 eV too high; no compound was checked; no magnet was checked in this functional."}, "notes": ["One atom of Mn took the place of one of Cr or Ni or P in a ferromagnetic supercell of 72 atoms that repeats every 9.7 Å, and the atoms were relaxed in the fixed cell. Each of three unlike sites was calculated.", "The remaining notes are on the crystal's structure and ground state.", "r²SCAN can give a metal moments that are too large, or that the real one lacks, and can choose the wrong order.", "r²SCAN's large moments on Cr made several metals' volumes over 5% too large in our tests."], "structure": {"cell": {"a": 5.942, "b": 3.519, "c": 6.795}, "sites": [["Cr", "4c", 0.0319, 0.25, 0.1711], ["Ni", "4c", 0.138, 0.25, 0.5629], ["P", "4c", 0.2581, 0.25, 0.8729]], "relaxed_in": "r²SCAN", "starting_structure": "a calculated one from the Materials Project"}, "values": {"replaces": "Cr", "heat_of_solution_from_its_element_eV": -0.99, "chemical_potential_of_the_replaced_atom_for_that_heat_from_its_element_eV": -0.87, "heat_of_solution_at_saturation_eV": -0.04, "change_of_volume_Å3_per_solute_atom": 0.5, "solute_moment_μB": 3.5}, "ground_state": {"method": "r²SCAN", "program": "dft", "energy_above_hull_meV_per_atom": 0, "magnetic_order": "ferromagnetic"}, "notes_on_the_results": {"notes": ["Its heat of solution on Cr is −0.99 eV, counted from antiferromagnetic δ-Mn (space group Im-3m, lower in r²SCAN than its usual form), so dissolving it gives off heat. That is for the growth of the host that favours the solute most, with a chemical potential, counted from the element at 0 K, of −0.87 eV for Cr, in equilibrium with solid Ni₅P₄ from the Materials Project and solid NiP₂ from the Materials Project. The heat would be −0.06 eV on Ni and 0.95 eV on P, in the growth that favours each. So those differences needn't be site preferences. The Mn prefers the site of Cr to that of Ni by 0.96 eV where the host is grown poorest in Cr, the site of Cr to that of Ni by 0.91 eV where it is poorest in Ni, and the site of Cr to that of Ni by 0.75 eV where it is poorest in P. At saturation the heat on Cr is −0.04 eV, with chemical potentials, counted from the elements at 0 K, of −0.20 eV for Mn and −0.11 eV for Cr, in equilibrium with solid MnNiP from the Materials Project. With little or no cost even then, it may dissolve far beyond the dilute limit, or form a compound that isn't listed.", "With the Mn on Cr, relaxing moves the nearest atoms: 5 P by 0.02 Å outwards; 6 Ni by 0.01 Å inwards. The Mn stays on the site, and as nearest neighbours has 5 P at 2.46 to 2.57 Å, 6 Ni at 2.69 to 2.82 Å and 2 Cr at 2.93 Å. By the cell's stress and the host's bulk modulus, each atom of Mn would swell the crystal by 0.5 Å³, or 4% of a mean atom's volume. The Mn has a moment of 3.48 μB, along the host's. It changes the crystal's net moment by +0.71 μB.", "On Ni the Mn would change the volume by +1.6 Å³, has a moment of 2.25 μB against the host's, and has 4 P at 2.26 to 2.31 Å, 2 Ni at 2.58 Å and 1 Cr at 2.69 Å. On P it would change the volume by +4.3 Å³, has a moment of 3.43 μB against the host's, and has 4 Ni at 2.36 to 2.41 Å and 5 Cr at 2.44 to 2.56 Å.", "No site between the atoms was calculated. Each cell was relaxed again after the Mn had been pushed 0.3 Å off its place, so that no symmetry could hold it. That gained no more than 0.02 eV. A lower form may still have been missed. Zero-point motion and the entropy of vibrations are left out."]}, "run_times": {"this_property": ["Choice of a supercell: 2 s on 16 vCPUs (AMD EPYC).", "r²SCAN single point, 12 runs (spin-polarised): from 85 s (12 atoms, 1,080 k-points) to 13 min (72 atoms, 180 k-points) on 16 vCPUs, summing to 57 min.", "r²SCAN relaxation in a fixed cell, 9 runs (72 atoms, 24 k-points, spin-polarised): from 2.3 min to 4.0 min (both of those: 4 steps) on 16 vCPUs (AMD EPYC), summing to 29 min.", "Together these used 23 vCPU-hours.", "Its runs, timed or not, include those on the perfect crystal, but not any shared ones behind its elements' energies and its competing phases."]}}